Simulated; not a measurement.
{"formula": "BaRhF6", "space_group": "R-3m", "property": "magnetic ordering temperature, exchange couplings and magnons", "method": {"name": "r²SCAN fit to collinear orders' energies, with a classical Monte Carlo", "program": "The DFT code and UppASD 6.0.2", "known_error": "On insulators in our tests, it came within a quarter of the measured ordering temperature for 8 of 17, and was mostly too high."}, "notes": ["These values belong to the calculated collinear order, which may well not be the real one, and another order would have others.", "The couplings are from the energies of collinear orders, with the relaxed crystal held. 16 runs were made, in cells of up to 32 atoms. The k-meshes have 40 to 96 points.", "The Curie–Weiss temperature is much rougher than an ordering temperature, and can have the wrong sign where couplings compete.", "With the same couplings, quantum spins S would have mean-field and Curie–Weiss temperatures (S + 1)/S times as large as these classical ones.", "The remaining notes are on the crystal's structure and ground state.", "r²SCAN can choose the wrong magnetic order, or give one to a crystal that really has none."], "caution": "Some of these results are doubtful; see the notes after them.", "structure": {"cell": {"a": 7.475, "c": 7.197}, "sites": [["Ba", "3a", 0, 0, 0], ["Rh", "3b", 0, 0, 0.5], ["F", "18h", 0.1174, 0.8826, 0.6624]], "relaxed_in": "r²SCAN", "starting_structure": "a calculated one from the Materials Project"}, "values": {"curie_temperature_K": null}, "ground_state": {"method": "r²SCAN", "program": "dft", "energy_above_hull_meV_per_atom": 5, "magnetic_order": "ferromagnetic", "kind_of_order_is_decided_in_this_method": false}, "notes_on_the_results": {"notes": ["The fit is too poor for any of the figures below to be given as a value. Such a misfit comes from couplings of more than two spins, from orbitals that are filled differently in different orders, or from longer couplings than could be fitted.", "They are fitted to E = −Σ J e·e over pairs of unit vectors, so a positive J favours parallel spins. There are 5 couplings, out to 9.0 Å, which take in those of longer bonds. Of the couplings, 4 are too small to tell from none, and taken as none. The fit misses the energies by 18 meV per spin, where those energies span 100 meV per spin. The spins are Rh 1.0 μB, by the orders' net moments.", "The chief couplings in meV, each with the first atom's number of such neighbours: Rh–Rh −20.3 (6 at 7.48 Å).", "All of one atom's couplings add up to: Rh −122 meV.", "Cooled in UppASD, the model ends in a spiral or canted state, 91 meV per spin below this order. In that state the Rh–Rh pairs at 7.48 Å that are parallel in this order have a mean cosine of −0.50.", "In a classical Monte Carlo (UppASD) the cooled state orders at 73 K, against 236 K in mean field. That state isn't the collinear order that was calculated. Its layers or chains are hardly coupled, or their couplings cancel, and a lone layer or chain of such spins never quite orders. So the Monte Carlo's figure is only an estimate: the temperature at which the order spreads across the finite sample that was simulated, or across one of its layers. Whether and where the real crystal orders would depend on its anisotropy and on quantum fluctuations, which are left out. The Curie–Weiss temperature is −472 K.", "The remaining notes are on the crystal's structure and ground state.", "The crystal lies 5 meV per atom above another structure of this formula, one built by analogy with a form of BaIrF₆, in space group R-3.", "The magnetic order is undecided, since the lowest states are too close to rank with confidence.", "A distortion to a lower symmetry strains the crystal by up to 1.6% and shifts atoms by up to 0.02 Å, which is averaged out in the structure that is given.", "Without a U, the gap in r²SCAN of a compound with moments on an open d shell can be several times too narrow.", "The ground state leaves out spin–orbit coupling, which is strong on Rh, and can change or remove the moments, and with them the order and any gap."]}, "run_times": {"this_property": ["r²SCAN single point, 14 runs (spin-polarised): from 11 s (16 atoms, 80 k-points) to 80 s (32 atoms, 40 k-points) on 16 vCPUs, summing to 7.5 min.", "r²SCAN single point, 2 runs (16 atoms, 80 k-points, spin-polarised): 11 to 17 s each on 4 vCPUs (AMD EPYC).", "UppASD, classical Heisenberg Monte Carlo temperature scan with the model's ground state (2 spins and 6 couplings per cell, supercells of some thousands of spins): 48 s on 16 vCPUs (AMD EPYC).", "Together these used 2.3 vCPU-hours."]}}